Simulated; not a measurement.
{"fragment": "CH", "formula": "CH", "face": "NiAl(110)", "about": "Part of a network of reactions for the thermal atomic layer deposition of NiAl on itself. The slab was cut from the crystal at rev-vdW-DF2's lattice (a = 2.881 Å), and is 6.2 Å thick, with its lowest 50% of atoms held and Al and Ni outermost. In rev-vdW-DF2 it had the lowest surface energy of 8 endings of 5 low-index faces that aren't polar, each in its smallest cell, at chemical potentials midway between those of the film's equilibria with its two neighbouring solids. In rev-vdW-DF2's tests of this slab with Cl, CO and an adatom, a finer k-mesh than the energies' moved an energy of adsorption by up to 0.02 eV (1.2%), a wider cell (where the site was the same) by 0.01 eV (1.1%), and more held layers by 0.04 eV (2.9%), where the percentages are of those energies' mean size.", "method": "Plane-wave PAW DFT. rev-vdW-DF2 made the structures and vibrations, from starts that learned potentials proposed, and r²SCAN+rVV10, optB88-vdW and RPBE are single points on those structures. optB88-vdW is close kin to rev-vdW-DF2, so their agreement shows little, and RPBE has no dispersion, so it binds large fragments too weakly. A star marks what is adsorbed. Each fragment is alone in its cell on a clean face, where a film that grows is crowded and rough. Energies are electronic, with no zero-point energy unless they say so. The slab is Al32Ni32, with its lowest 32 atoms held, in a cell of 0.94 nm² by 22.5 Å, with a dipole correction. Its k-mesh is 2×2 shifted for structures and 3×3 for energies, which are extrapolated from a Gaussian smearing of 0.2 eV. Each energy had a search for lower electronic states. rev-vdW-DF2's also tested for a magnet, and the other methods have spin only where it found one. Free molecules and solids were relaxed in rev-vdW-DF2 too, in cells and meshes of their own, and each method has one cutoff for them and the slab. Atoms count as bonded within 1.22 times the sum of their covalent radii plus 0.1 Å, and hollows of different stacking aren't told apart. Wavenumbers are with the slab held still, so by the reduced mass the stretch of a bond to one of its atoms is too low, by up to about half where that atom is much the lighter.", "search": "The learned potential PET-MAD relaxed 32 starts, which were made by docking it at random sites. It then tried 16 changes to the lowest. Another learned potential relaxed 48 more starts. DFT relaxed 2 of the proposed structures.", "known_errors": ["Against 9 binding energies of H, O and small molecules on Ru, Rh and Ir, derived from measurements, the mean absolute error was 0.33 eV (29% of the mean size) in rev-vdW-DF2, 0.49 (43%) in r²SCAN+rVV10, 0.33 (29%) in optB88-vdW and 0.29 (25%) in RPBE. In rev-vdW-DF2, all of them were too strong. RPBE's error is mostly that of NH₃ and two alkanes, which it binds too weakly or not at all. In rev-vdW-DF2, 7 differences between them of over 0.2 eV (0.61 on average) were 25% off, and 100% had the right sign. So rev-vdW-DF2 missed our pass mark (0.2 eV and 25%, with differences under 50% off and 85% right in sign). Trends between faces are barely tested. No measured case had a halogen, a precursor or a large ligand, or was on Mo or a compound.", "A random 75 early fragments were searched again, about three times as hard and from another seed. In rev-vdW-DF2 that found a state over 0.1 eV lower (3% of a mean formation energy) in 6 of them, by at most 0.8 eV. The larger ones among them had had about 50 to 65 starts on PET-MAD, where later ones have 112."], "formation_energy_eV": {"reaction": "CH4(g) → CH* + 1.5 H2(g)", "rev-vdW-DF2": 1.44, "r²SCAN+rVV10": 1.49, "optB88-vdW": 1.44, "RPBE": 1.81, "range": "0.37 eV, 24% of their mean size (0.05 eV without RPBE)", "signs": "agree"}, "in_rev-vdW-DF2": {"bonded": "C to 2 Al and 2 Ni", "bonds_to_the_slab_Å": {"C1–Ni(s)": [1.94, 1.94], "C1–Al(s)": [2.1, 2.1]}, "own_bonds_Å": {"C1–H2": 1.11}, "bader_charge_e": -1.45, "bader_charges_e": {"C1": -1.49, "H2": 0.04}, "work_function_eV": {"clean": 4.89, "with_it": 4.77}, "d_band_centre_of_the_bonded_atoms_when_clean_eV": -1.53, "largest_move_of_a_slab_atom_Å": 0.35, "wavenumbers_cm-1": "412 421 526 699 729 2914", "poses_and_their_eV_above_it_on_the_structures_mesh": [["C to 2 Al and 2 Ni", 0.0], ["C to 2 Al and 2 Ni", 0.37]], "structure_Å": "C1 0.00 0.00 0.82; H2 0.00 0.00 1.93; Al(s) -1.59 1.13 0.04; Al(s) 1.59 -1.13 0.04; Ni(s) 1.01 1.43 -0.01; Ni(s) -1.01 -1.43 -0.02"}, "run_times": ["a search for a fragment's poses with the learned potential PET-MAD (66 atoms): 108 s on 16 vCPUs (AMD EPYC).", "relaxations with a learned potential, and not DFT (66 atoms): 3 s on one shared H100.", "rev-vdW-DF2 relaxation of a slab, 3 runs (64 to 66 atoms): 23 to 46 s each on 16 vCPUs (AMD EPYC).", "rev-vdW-DF2 single point on a slab, with a search for lower electronic states, 3 runs (64 to 66 atoms): 11 to 297 s each on 16 vCPUs (AMD EPYC).", "r²SCAN+rVV10 single point on a slab, with a search for lower electronic states, 2 runs (64 to 66 atoms): 71 to 144 s each on 16 vCPUs (AMD EPYC).", "optB88-vdW single point on a slab, with a search for lower electronic states, 2 runs (64 to 66 atoms): 18 to 40 s each on 16 vCPUs (AMD EPYC).", "RPBE single point on a slab, with a search for lower electronic states, 2 runs (64 to 66 atoms): 17 to 35 s each on 16 vCPUs (AMD EPYC).", "rev-vdW-DF2 force constants of an adsorbate by finite differences in the DFT code (66 atoms): 130 s on 16 vCPUs (AMD EPYC)."]}